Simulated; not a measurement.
{"material": "P6₃/mmc NbSe₂(0001) on Pm-3m Pd₃Sn(100)", "family": "joints between two conductors", "design": {"substrate": "Pd3Sn", "film": "NbSe2", "fit": 1}, "method": "One abrupt interface between two stoichiometric slabs in vacuum, at 0 K, with the film strained to the substrate. Indices are on the axes of each space group's standard setting. Each crystal was relaxed beforehand in r²SCAN+rVV10 in VASP. The learned potential PET-MAD ranked its faces and endings, and with D3 chose the arrangement, and but for magnetic metals and some other magnets set the film's thinning and inner displacements and each slab's far face, which DFT holds as they are. r²SCAN+rVV10 in our DFT code (PAW, 480 eV, dipole correction) relaxed up to 6 Å on each side of the interface, and the same atoms of each slab alone, for up to three pairs of endings. The values are those of the pair with the highest work of separation less the cost of its two cuts, which is the potential's less what the bare slabs gain in DFT.", "check_against_measurements": {"summary": "The works were compared with published values for 30 pairs. The 6 pairs of solid elements, whose values rest on estimated surface energies, were 0.27 J/m² off (root mean square), but the 24 of a metal on a carbide, nitride or boride, mostly measured as liquid drops and then raised by 28% (the median by which the solid metals' calculated surface energies exceed their liquids' measured surface tensions), were 1.3 J/m² too high on average, and their differences hardly beat predicting none (1.15 against 1.26 J/m²). The work functions of 41 faces, nearly all of elements, were 0.31 eV off, and 0.11 eV too low on average. Works between other compounds, and the distance, are unchecked. About a fifth of the library was added after this comparison: most of its magnets, ordered alloys and semimetals, every crystal of over 24 atoms, and those with Pr, Nd or a noble gas.", "properties": {"work of separation": {"bar": "missed, with an error in a change of 1.18 J/m², against a bar of 0.45 and 1.44 for predicting no change", "least_change_taken_as_resolved": "1.45 J/m²"}, "contact potential": {"bar": "missed, with an error in a change of 0.41 eV, against a bar of 0.30 and 0.82 for predicting no change", "least_change_taken_as_resolved": "0.45 eV"}}}, "warnings": ["Nothing tests how far the two crystals would react in time, or whether this interface could be grown. Other faces, endings or oxygen contents can give very different values."], "substrate": {"formula": "Pd3Sn", "space_group": "Pm-3m", "lattice_lengths_A": [3.993, 3.993, 3.993], "face": "(100)", "cells_in_the_ending": 1, "outer_planes_before_relaxing": "Pd₂, PdSn at 2.0 Å", "on_the_relaxed_bare_face": "each element's outermost atom lies at a depth of 0.0 Å for Pd and 1.8 Å for Sn", "bare_work_function_eV": 5.0}, "film": {"formula": "NbSe2", "space_group": "P6_3/mmc", "lattice_lengths_A": [3.467, 3.467, 12.687], "face": "(0001)", "cells_in_the_ending": 1, "outer_planes_before_relaxing": "Se, Nb at 1.7 Å", "on_the_relaxed_bare_face": "each element's outermost atom lies at a depth of 0.0 Å for Se and 1.7 Å for Nb", "note": "The lattice lengths are the unstrained crystal's, and the bare levels the strained film's.", "bare_work_function_eV": 5.8}, "fit": "15 cells of NbSe₂(0001) on 10 of Pd₃Sn(100), with [25-70] along [013], in 159.4 Å² and 210 atoms; the film is strained by +3.0% and −0.9% in the plane and −0.5% along its normal", "values": {"work_of_separation_J_per_m2": 1.68, "shortest_distance_across_A": 2.45, "contact_potential_eV": 0.8}, "standard_errors": {}, "definitions": {"work_of_separation_J_per_m2": "The energy to part the interface into two relaxed slabs, with the film still strained.", "shortest_distance_across_A": "The shortest distance between an atom of the substrate and one of the film.", "contact_potential_eV": "The film's work function less the substrate's, on the bare faces that join."}, "search": ["the learned potential PET-MAD, with D3's dispersion, relaxed 32 placings of 2 pairs of endings, and has a work of separation of 1.93 J/m² for this one", "Pd₃Sn ends, before relaxing and in one cell of its face, in Pd₂, PdSn at 2.0 Å", "NbSe₂ ends, before relaxing and in one cell of its face, in Se, Nb at 1.7 Å"], "other_endings": ["in the same DFT with Pd₃Sn ending in PdSn, Pd₂ at 2.0 Å, which ranks 0.47 J/m² behind: contact potential +1.68 eV and work of separation 1.19 J/m², with a bare work function of 4.12 eV for Pd₃Sn and Se–Pd nearest across (its joined cell's furthest atom, of Pd, moved 0.20 Å)"], "bonding": "shortest distance across 2.45 Å (Se–Pd, the film's atom first); contacts within 1.17 times their covalent radii and 0.7 Å of both atoms' shortest: Se–Pd 18.2 per nm² at 2.45–3.03 Å", "structure": {"cell_A": [[3.993, 11.979, 0.0], [-11.979, 3.993, 0.0], [0.0, 0.0, 34.56]], "symbols": "Pd Sn Pd Pd Pd Sn Pd Pd Pd Sn Pd Pd Pd Sn Pd Pd Pd Sn Pd Pd Pd Sn Pd Pd Pd Sn Pd Pd Pd Sn Pd Pd Pd Sn Pd Pd Pd Sn Pd Pd Pd Sn Pd Pd Pd Sn Pd Pd Pd Sn Pd Pd Pd Sn Pd Pd Pd Sn Pd Pd Pd Sn Pd Pd Pd Sn Pd Pd Pd Sn Pd Pd Pd Sn Pd Pd Pd Sn Pd Pd Pd Sn Pd Pd Pd Sn Pd Pd Pd Sn Pd Pd Pd Sn Pd Pd Pd Sn Pd Pd Pd Sn Pd Pd Pd Sn Pd Pd Pd Sn Pd Pd Pd Sn Pd Pd Pd Sn Pd Pd Se Nb Se Se Nb Se Se Nb Se Se Nb Se Se Nb Se Se Nb Se Se Nb Se Se Nb Se Se Nb Se Se Nb Se Se Nb Se Se Nb Se Se Nb Se Se Nb Se Se Nb Se Se Nb Se Se Nb Se Se Nb Se Se Nb Se Se Nb Se Se Nb Se Se Nb Se Se Nb Se Se Nb Se Se Nb Se Se Nb Se Se Nb Se Se Nb Se Se Nb Se Se Nb Se", "substrate_atoms": 120, "positions_from_the_learned_potential_A": [[-5.99, 5.99, 6.5], [-7.99, 3.99, 6.54], [-7.99, 5.99, 8.46], [-5.99, 3.99, 8.46], [-5.99, 5.99, 10.45], [-7.99, 3.99, 10.49], [-7.99, 5.99, 12.44], [-5.99, 4.01, 12.45], [-5.98, 6.02, 14.41], [-8.0, 3.98, 14.46], [-7.97, 6.01, 16.32], [-6.03, 4.01, 16.34], [-5.99, 9.98, 6.5], [-7.99, 7.99, 6.54], [-7.99, 9.98, 8.46], [-5.99, 7.99, 8.46], [-5.99, 9.98, 10.45], [-7.99, 7.99, 10.49], [-7.99, 9.99, 12.46], [-5.99, 7.99, 12.43], [-5.98, 9.95, 14.39], [-7.98, 7.99, 14.46], [-7.99, 9.96, 16.34], [-5.97, 7.99, 16.47], [-5.99, 13.98, 6.5], [-7.99, 11.98, 6.54], [-7.99, 13.98, 8.46], [-5.99, 11.98, 8.46], [-5.99, 13.98, 10.45], [-7.99, 11.98, 10.49], [-7.98, 13.96, 12.44], [-5.99, 11.97, 12.44], [-5.98, 13.97, 14.39], [-8.0, 11.98, 14.5], [-7.97, 13.98, 16.38], [-5.98, 11.94, 16.36], [-2.0, 5.99, 6.5], [-3.99, 3.99, 6.54], [-3.99, 5.99, 8.46], [-2.0, 3.99, 8.46], [-2.0, 5.99, 10.45], [-3.99, 3.99, 10.49], [-3.99, 5.99, 12.46], [-2.0, 4.01, 12.45], [-1.99, 6.04, 14.45], [-4.0, 4.0, 14.47], [-3.97, 5.98, 16.39], [-2.02, 3.98, 16.4], [-2.0, 9.98, 6.5], [-3.99, 7.99, 6.54], [-3.99, 9.98, 8.46], [-2.0, 7.99, 8.46], [-2.0, 9.98, 10.45], [-3.99, 7.99, 10.49], [-3.99, 9.98, 12.44], [-1.99, 7.98, 12.43], [-1.98, 9.92, 14.39], [-3.97, 7.97, 14.49], [-3.99, 9.97, 16.3], [-1.98, 7.99, 16.59], [-5.99, 2.0, 6.5], [-3.99, 11.98, 6.54], [-3.99, 13.98, 8.46], [-2.0, 11.98, 8.46], [-2.0, 13.98, 10.45], [-3.99, 11.98, 10.49], [-4.0, 13.98, 12.42], [-1.99, 11.96, 12.45], [-2.03, 13.98, 14.38], [-4.0, 12.0, 14.46], [-4.02, 13.98, 16.46], [-1.98, 11.97, 16.3], [-9.98, 5.99, 6.5], [-0.0, 0.0, 6.54], [-0.0, 2.0, 8.46], [-9.98, 3.99, 8.46], [-9.99, 5.99, 10.45], [3.99, 11.98, 10.49], [-0.01, 2.01, 12.42], [-10.0, 3.99, 12.44], [-10.0, 6.01, 14.37], [3.99, 11.97, 14.45], [-0.0, 2.03, 16.32], [-10.01, 4.03, 16.31], [2.0, 5.99, 6.5], [-0.0, 3.99, 6.54], [-0.0, 5.99, 8.46], [-9.98, 7.99, 8.46], [1.99, 5.99, 10.45], [-0.0, 3.99, 10.49], [-0.0, 5.99, 12.46], [-9.98, 8.0, 12.44], [1.98, 6.02, 14.44], [-0.0, 4.0, 14.47], [-0.0, 5.94, 16.43], [-9.96, 7.98, 16.41], [2.0, 9.98, 6.5], [-0.0, 7.99, 6.54], [-0.0, 9.98, 8.46], [2.0, 7.99, 8.46], [1.99, 9.98, 10.45], [-0.0, 7.99, 10.49], [0.01, 9.97, 12.44], [1.99, 7.98, 12.43], [2.02, 9.93, 14.4], [0.01, 7.97, 14.52], [0.01, 9.99, 16.31], [2.0, 7.96, 16.55], [-2.0, 2.0, 6.5], [-0.0, 11.98, 6.54], [-3.99, 2.0, 8.46], [2.0, 11.98, 8.46], [-2.0, 2.0, 10.45], [-0.0, 11.98, 10.49], [-4.0, 2.0, 12.43], [2.0, 11.97, 12.45], [-2.0, 2.01, 14.37], [0.0, 11.99, 14.44], [-4.03, 2.02, 16.34], [1.99, 12.0, 16.3], [-1.58, 10.14, 28.06], [-3.25, 11.3, 26.4], [-1.58, 10.14, 24.77], [-3.35, 9.19, 21.82], [-3.3, 11.28, 20.28], [-3.38, 9.29, 18.59], [1.88, 9.87, 28.06], [0.21, 11.04, 26.4], [1.88, 9.88, 24.77], [0.09, 8.9, 21.83], [0.18, 11.0, 20.33], [0.11, 9.04, 18.59], [-6.64, 13.6, 28.06], [-8.31, 14.76, 26.4], [-6.64, 13.6, 24.77], [-8.44, 12.65, 21.85], [-8.33, 14.72, 20.31], [-8.39, 12.75, 18.57], [-3.45, 7.21, 28.06], [-5.11, 8.37, 26.4], [-3.44, 7.22, 24.77], [-5.22, 6.31, 21.81], [-5.16, 8.33, 20.18], [-5.29, 6.33, 18.51], [0.02, 6.94, 28.06], [-1.65, 8.11, 26.4], [0.02, 6.95, 24.77], [-1.78, 6.04, 21.78], [-1.69, 8.04, 20.13], [-1.79, 6.04, 18.41], [-8.5, 10.67, 28.06], [1.81, 7.84, 26.4], [-8.5, 10.68, 24.77], [1.68, 5.79, 21.8], [1.77, 7.8, 20.15], [1.69, 5.78, 18.45], [-5.04, 10.4, 28.06], [-6.71, 11.57, 26.4], [-5.04, 10.41, 24.77], [-6.82, 9.5, 21.82], [-6.74, 11.55, 20.21], [-6.85, 9.52, 18.54], [-5.31, 4.28, 28.06], [-6.98, 5.44, 26.4], [-5.31, 4.29, 24.77], [-7.08, 3.41, 21.89], [-7.03, 5.41, 20.21], [-7.01, 3.33, 18.6], [-1.85, 4.02, 28.06], [-3.52, 5.18, 26.4], [-1.85, 4.02, 24.77], [-3.63, 3.19, 21.89], [-3.56, 5.17, 20.15], [-3.57, 3.04, 18.61], [-10.37, 7.74, 28.06], [-0.06, 4.91, 26.4], [-10.37, 7.75, 24.77], [-0.15, 2.92, 21.89], [-0.1, 4.92, 20.16], [-0.2, 2.79, 18.66], [-6.91, 7.48, 28.06], [-8.57, 8.64, 26.4], [-6.9, 7.48, 24.77], [-8.66, 6.6, 21.86], [-8.63, 8.62, 20.19], [-8.77, 6.56, 18.6], [0.28, 13.07, 28.06], [-5.38, 2.25, 26.4], [0.28, 13.07, 24.77], [-1.51, 12.17, 21.93], [-5.4, 2.23, 20.31], [-1.47, 12.17, 18.69], [-0.25, 0.82, 28.06], [-1.92, 1.98, 26.4], [-0.25, 0.83, 24.77], [1.97, 11.88, 21.96], [-1.96, 1.95, 20.35], [1.97, 11.91, 18.73], [-8.77, 4.55, 28.06], [-10.44, 5.71, 26.4], [-8.77, 4.55, 24.77], [-10.53, 3.63, 21.93], [-10.47, 5.67, 20.31], [-10.53, 3.64, 18.67], [-3.18, 13.33, 28.06], [-4.85, 14.5, 26.4], [-3.18, 13.34, 24.77], [-4.98, 12.43, 21.89], [-4.86, 14.47, 20.27], [-4.91, 12.46, 18.6]], "relaxed_positions_A": [[-5.99, 5.99, 6.5], [-7.99, 3.99, 6.54], [-7.99, 5.99, 8.46], [-5.99, 3.99, 8.46], [-5.99, 5.99, 10.45], [-7.99, 3.99, 10.49], [-7.99, 5.98, 12.44], [-5.99, 4.01, 12.45], [-5.99, 6.03, 14.41], [-8.0, 3.97, 14.46], [-7.96, 6.02, 16.32], [-6.04, 4.02, 16.32], [-5.99, 9.98, 6.5], [-7.99, 7.99, 6.54], [-7.99, 9.98, 8.46], [-5.99, 7.99, 8.46], [-5.99, 9.98, 10.45], [-7.99, 7.99, 10.49], [-7.99, 9.99, 12.46], [-5.98, 7.99, 12.42], [-5.95, 9.94, 14.4], [-7.96, 7.98, 14.45], [-7.97, 9.94, 16.33], [-5.94, 7.98, 16.49], [-5.99, 13.98, 6.5], [-7.99, 11.98, 6.54], [-7.99, 13.98, 8.46], [-5.99, 11.98, 8.46], [-5.99, 13.98, 10.45], [-7.99, 11.98, 10.49], [-7.98, 13.96, 12.44], [-6.0, 11.96, 12.44], [-5.98, 13.94, 14.4], [-8.0, 11.98, 14.5], [-7.96, 13.95, 16.37], [-5.96, 11.92, 16.37], [-2.0, 5.99, 6.5], [-3.99, 3.99, 6.54], [-3.99, 5.99, 8.46], [-2.0, 3.99, 8.46], [-2.0, 5.99, 10.45], [-3.99, 3.99, 10.49], [-3.99, 5.99, 12.46], [-2.0, 4.02, 12.44], [-1.99, 6.02, 14.46], [-4.01, 3.98, 14.46], [-3.97, 5.95, 16.42], [-2.04, 3.97, 16.37], [-2.0, 9.98, 6.5], [-3.99, 7.99, 6.54], [-3.99, 9.98, 8.46], [-2.0, 7.99, 8.46], [-2.0, 9.98, 10.45], [-3.99, 7.99, 10.49], [-3.98, 9.98, 12.44], [-1.99, 7.97, 12.43], [-1.97, 9.9, 14.39], [-3.96, 7.95, 14.49], [-3.98, 9.95, 16.29], [-1.97, 7.97, 16.56], [-5.99, 2.0, 6.5], [-3.99, 11.98, 6.54], [-3.99, 13.98, 8.46], [-2.0, 11.98, 8.46], [-2.0, 13.98, 10.45], [-3.99, 11.98, 10.49], [-4.0, 13.97, 12.42], [-2.0, 11.96, 12.45], [-2.03, 13.98, 14.39], [-4.0, 12.0, 14.47], [-4.03, 13.99, 16.46], [-1.99, 11.94, 16.29], [-9.98, 5.99, 6.5], [-0.0, 0.0, 6.54], [-0.0, 2.0, 8.46], [-9.98, 3.99, 8.46], [-9.99, 5.99, 10.45], [3.99, 11.98, 10.49], [-0.0, 2.0, 12.43], [-9.99, 4.0, 12.46], [-9.99, 6.05, 14.38], [3.99, 11.96, 14.45], [-0.0, 2.04, 16.3], [-10.01, 4.03, 16.28], [2.0, 5.99, 6.5], [-0.0, 3.99, 6.54], [-0.0, 5.99, 8.46], [-9.98, 7.99, 8.46], [1.99, 5.99, 10.45], [-0.0, 3.99, 10.49], [-0.0, 5.99, 12.46], [-9.98, 8.01, 12.44], [1.99, 6.0, 14.45], [-0.0, 4.0, 14.46], [-0.02, 5.9, 16.47], [-9.95, 7.99, 16.42], [2.0, 9.98, 6.5], [-0.0, 7.99, 6.54], [-0.0, 9.98, 8.46], [2.0, 7.99, 8.46], [1.99, 9.98, 10.45], [-0.0, 7.99, 10.49], [0.01, 9.97, 12.45], [1.99, 7.96, 12.43], [2.01, 9.88, 14.41], [0.01, 7.95, 14.54], [0.02, 9.97, 16.31], [2.0, 7.91, 16.58], [-2.0, 2.0, 6.5], [-0.0, 11.98, 6.54], [-3.99, 2.0, 8.46], [2.0, 11.98, 8.46], [-2.0, 2.0, 10.45], [-0.0, 11.98, 10.49], [-4.01, 2.0, 12.43], [2.0, 11.96, 12.46], [-2.01, 2.03, 14.36], [-0.0, 11.99, 14.44], [-4.05, 2.02, 16.34], [2.0, 11.98, 16.26], [-1.62, 10.22, 28.15], [-3.28, 11.38, 26.5], [-1.61, 10.22, 24.86], [-3.36, 9.22, 21.81], [-3.3, 11.33, 20.29], [-3.36, 9.34, 18.58], [1.85, 9.95, 28.15], [0.18, 11.11, 26.5], [1.85, 9.96, 24.86], [0.07, 8.93, 21.83], [0.17, 11.06, 20.34], [0.1, 9.1, 18.61], [-6.67, 13.68, 28.15], [-8.34, 14.84, 26.5], [-6.67, 13.68, 24.86], [-8.46, 12.68, 21.86], [-8.36, 14.77, 20.33], [-8.42, 12.81, 18.6], [-3.48, 7.29, 28.15], [-5.15, 8.45, 26.5], [-3.48, 7.29, 24.86], [-5.23, 6.33, 21.78], [-5.15, 8.35, 20.14], [-5.32, 6.33, 18.49], [-0.02, 7.02, 28.15], [-1.69, 8.19, 26.5], [-0.02, 7.03, 24.86], [-1.79, 6.06, 21.76], [-1.7, 8.06, 20.13], [-1.82, 6.08, 18.37], [-8.54, 10.75, 28.15], [1.77, 7.92, 26.5], [-8.54, 10.75, 24.86], [1.67, 5.8, 21.77], [1.75, 7.82, 20.16], [1.7, 5.83, 18.41], [-5.08, 10.48, 28.15], [-6.74, 11.65, 26.5], [-5.07, 10.49, 24.86], [-6.83, 9.51, 21.79], [-6.78, 11.58, 20.22], [-6.84, 9.55, 18.52], [-5.34, 4.36, 28.15], [-7.01, 5.52, 26.5], [-5.34, 4.37, 24.86], [-7.1, 3.44, 21.9], [-7.05, 5.42, 20.19], [-7.04, 3.33, 18.6], [-1.88, 4.09, 28.15], [-3.55, 5.26, 26.5], [-1.88, 4.1, 24.86], [-3.64, 3.24, 21.88], [-3.58, 5.21, 20.11], [-3.59, 3.04, 18.63], [-10.4, 7.82, 28.15], [-0.09, 4.99, 26.5], [-10.4, 7.83, 24.86], [-0.16, 2.97, 21.87], [-0.11, 4.97, 20.1], [-0.21, 2.79, 18.66], [-6.94, 7.55, 28.15], [-8.61, 8.72, 26.5], [-6.94, 7.56, 24.86], [-8.67, 6.64, 21.84], [-8.63, 8.65, 20.14], [-8.79, 6.56, 18.59], [0.25, 13.15, 28.15], [-5.41, 2.33, 26.5], [0.25, 13.15, 24.86], [-1.53, 12.19, 21.95], [-5.43, 2.24, 20.32], [-1.48, 12.21, 18.69], [-0.28, 0.9, 28.15], [-1.95, 2.06, 26.5], [-0.28, 0.9, 24.86], [1.96, 11.91, 21.98], [-1.98, 1.96, 20.36], [1.96, 11.95, 18.71], [-8.8, 4.63, 28.15], [-10.47, 5.79, 26.5], [-8.8, 4.63, 24.86], [-10.55, 3.66, 21.94], [-10.49, 5.68, 20.31], [-10.56, 3.67, 18.66], [-3.21, 13.41, 28.15], [-4.88, 14.57, 26.5], [-3.21, 13.42, 24.86], [-5.0, 12.45, 21.89], [-4.89, 14.51, 20.28], [-4.95, 12.5, 18.62]], "largest_force_eV_per_A": 0.037}, "run_times": ["structure search with the learned potential PET-MAD and D3 (210 atoms): 192 s on 16 vCPUs (AMD EPYC).", "r²SCAN+rVV10 relaxation of a slab in our DFT code, 5 runs (90 to 210 atoms): 62 to 1,498 s each on 16 vCPUs (AMD EPYC, Intel Xeon).", "r²SCAN+rVV10 single point of a slab in our DFT code, 2 runs (210 atoms): 594 to 1,449 s each on 60 vCPUs (AMD EPYC, Intel Xeon).", "r²SCAN+rVV10 single point of a slab in our DFT code, 3 runs (90 to 120 atoms): 181 to 1,009 s each on 16 vCPUs (Intel Xeon)."]}